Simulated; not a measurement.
{"formula": "LiAc2NbO6", "space_group": "P2_1/c", "property": "refractive index and optical absorption", "method": {"name": "r²SCAN by independent particles, moved to HSE06's gap, without excitons, local fields, phonons or spin–orbit coupling", "program": "dft", "known_error": "In our tests on 54 crystals with direct gaps over 1.2 eV, it missed the refractive index measured below the gap by 3% on average, while Abbe numbers were about a quarter too high, and absorption near the edge was often only half the measured."}, "notes": ["The onsets share the error of HSE06's gap. In our tests on 35 oxides of early transition metals to which it gave over 4 eV, HSE06's gap was always wider than the measured one, mostly an edge of absorption, by 1.0 eV on average.", "The remaining notes are on the crystal's structure and ground state.", "In a wide-gap oxide of Ti, V, Nb, Ta, Mo or W, the gap in r²SCAN is typically 0 to 15% below the measured edge of absorption, by our tests."], "caution": "Some of these results are doubtful; see the notes after them.", "structure": {"cell": {"a": 5.753, "b": 5.764, "c": 9.936, "beta": 125.39}, "sites": [["Li", "2a", 0, 0, 0], ["Ac", "4e", 0.2436, 0.0321, 0.7488], ["Nb", "2d", 0.5, 0, 0.5], ["O", "4e", 0.1904, 0.2052, 0.463], ["O", "4e", 0.2568, 0.7256, 0.4601], ["O", "4e", 0.333, 0.0172, 0.2603]], "relaxed_in": "r²SCAN", "starting_structure": "a calculated one from the Alexandria database"}, "values": {"refractive_index_at_long_wavelengths": 2.09, "electronic_permittivity": 4.36, "refractive_index_at_589_nm": 2.13, "refractive_index_at_589_nm_by_polarisation": {"at 22° from c": 2.12, "along b": 2.13, "at 13° from a": 2.14}, "birefringence_at_long_wavelengths": 0.017, "birefringence_at_589_nm": 0.018, "abbe_number": 35, "onset_of_direct_absorption_at_1_per_μm_eV": 5.23, "onset_above_band_gap_eV": 0.17, "onset_of_direct_absorption_at_10_per_μm_eV": 5.41, "direct_absorption_at_589_nm_per_μm": 0, "efficiency_of_an_ideal_solar_cell_0.5_μm_thick_by_direct_absorption_percent": 0.0}, "ground_state": {"method": "r²SCAN", "program": "dft", "energy_above_hull_meV_per_atom": 0, "magnetic_order": "none"}, "notes_on_the_results": {"notes": ["Every transition is moved up by 1.06 eV, which makes the least direct gap 5.13 eV, as in HSE06. The band gap in HSE06 is 5.06 eV, and without phonons nothing is absorbed between the two.", "The transition across r²SCAN's least direct gap, at Γ, is weak: its Kane energy 2|p|²/m is 0.13 eV, as a mean over polarisations. The first transition at that point whose mean Kane energy is 1 eV or more lies 0.39 eV higher.", "Some polarisation reaches 1 per μm at 5.18 eV, and at 5.30 eV all of them do, a spread of 0.12 eV. The first polarisation lies at 58° from c and the last at 6° from a, 61° apart.", "Up to 12 eV, the mean ε₂, smoothed by 0.1 eV, has peaks of 4.9 at 6.6 eV and 6.5 at 11.0 eV.", "Spin–orbit coupling, which is left out, narrows the least direct gap by 0.06 eV, and may move the onsets by as much."]}, "run_times": {"this_property": ["HSE06 single point with band energies (20 atoms, 24 k-points, bands at 9 k-points): 19 s on 32 vCPUs (AMD EPYC).", "r²SCAN single point with independent-particle optics, 2 runs (20 atoms, 72 k-points): 60 s (1 k-point for the optics, 93 empty bands) and 18 min (117 empty bands, k·p interpolation between the k-points) on 4 vCPUs (Intel Xeon).", "Together these used 85 vCPU-minutes."]}}